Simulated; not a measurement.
{"material": "amorphous SiO₂/largely crystalline HfO₂ with an oxide layer of 75% Sn and 25% Nd", "family": "dipole layers between amorphous silica and largely crystalline hafnia", "design": {"dopant": "Sn", "codopant": "Nd", "share": 25}, "added_cations_1e14_per_cm2": {"Nd": 1.81, "Sn": 5.44}, "method": "Learned potentials made this structure. NEP89 quenched the two films, and PET-MAD relaxed them, and then, with every mass set to 25 u, melted the middle of the stack at 5000 K, held it at 3200 K for 4.5 ps, cooled it to 1400 K in 9 ps and then to 100 K, and relaxed it. r²SCAN in our DFT code at 500 eV (PAW, Γ point, dipole correction) then relaxed it for up to 12 steps, towards 0.12 eV/Å. Atoms tagged 0 stayed where the potentials put them, and those tagged 2 moved as one body. The undoped stacks' and crystalline oxides' values were calculated beforehand in our DFT code, with the same PAW files. A threshold shift is the vacuum step of a blank, which is the same stack with a layer of HfO₂, less this stack's. The learned potential is poor for open 4f shells, so it melted La in place of Nd, and only the DFT relaxation tells the two apart. There Nd is trivalent, with its 4f electrons held in the core, so their levels are left out of the gap.", "check_against_measurements": "This method missed its check: for six elements, differences between mean shifts were 0.32 V off, where 0.25 was allowed and predicting no change gives 0.44. That supports a large change's direction, and not its size. The other quantities are unchecked. No measured shift was compared for Nd. No measured shift was compared for Sn.", "limits": "There is no silicon channel, gate metal or fixed charge, and the layer was put at the interface by hand. The potentials have no explicit long-range electrostatics. PET-MAD's energies favour large dipoles more than r²SCAN's do, so it probably exaggerates differences between layers. The slab's free faces can set its gap. The melt's height is fixed by an assumed volume for each oxide, which the added thickness mostly repeats.", "note": "This is one small glass. Its step scatters from glass to glass by 0.6 to 1.2 V, depending on the layer, so only the mean of many is a prediction. A state's shares are as our DFT code divides it among the atoms, and another division would give other shares.", "caution": "Some of these results are doubtful; see the notes after them.", "zero_of_the_shifts": "The blank only adds HfO₂ to HfO₂, which should shift nothing, yet its vacuum step lies 0.26 ± 0.05 V from that of the stack with no layer, for an unknown cause. So the zero of these shifts is unsure by about that much, and those from the blank were mostly more negative than the measured ones. This layer's mean shift is negative from the blank and positive from the stack with no layer, so the calculation doesn't show which way it moves a threshold.", "threshold_shift_of_all_cells_V": {"mean": -0.174, "standard_error": 0.07, "cells": 122, "mean_from_the_stack_with_no_layer": 0.072}, "r2SCAN": {"vacuum_step_hafnia_less_silica_eV": -1.164, "slab_gap_eV": 2.972, "highest_filled_state_shares": {"O": 0.95, "Si": 0.0, "Hf": 0.04, "Sn": 0.01, "Nd": 0.0}, "lowest_empty_state_shares": {"O": 0.6, "Si": 0.02, "Hf": 0.05, "Sn": 0.32, "Nd": 0.02}, "threshold_shift_V": -0.513, "largest_force_left_eV_per_angstrom": 0.318, "dopants": {"Nd": {"effective_coordination_number": 5.83, "oxygen_bond_angstrom": 2.449, "share_of_its_oxygens_on_Si": 0.29, "share_of_its_oxygens_on_Hf": 0.5}, "Sn": {"effective_coordination_number": 4.52, "oxygen_bond_angstrom": 1.998, "share_of_its_oxygens_on_Si": 0.43, "share_of_its_oxygens_on_Hf": 0.39}}, "Si_O_Si_bridges": 43, "oxygens_on_one_Si": 10, "O_O_bonds": 0}, "structure_from_the_learned_potentials": {"cell_angstrom": [10.5, 10.5, 29.0], "elements": "O O O O Si O O Si Si Si O O Si O O O O Si Si O O O O O Si Si O Si O O O O O Si Si Si O Si Si Si Si O O O O O O Si O O O O O O O O O O Si Si Si O O Si O O Si O O O Si O O O Hf O O Hf O O O Hf O O Hf O Hf Hf O O O O Hf Hf Hf O O O Hf Hf O O O O O O O Hf Hf Hf Hf O O Hf Hf O O O O Hf O O Hf Hf O Hf O Hf O O O Hf O O O O O O Hf O O O O O Sn O Nd Sn O Sn O O O O Sn O O O Nd O O O O Sn O O Sn", "tags": "01001011111001110110111010011010100000000111001001101010000100000110111021211212122221222112111221122222221111111222111112112112121212122222121111111111111111111111111", "positions_angstrom": [[6.782, 2.084, 7.284], [9.279, 1.411, 14.556], [2.41, 1.189, 8.081], [6.141, 0.869, 5.044], [2.247, 7.837, 12.67], [6.708, 7.78, 6.313], [3.35, 0.256, 13.148], [10.394, 2.006, 10.707], [10.383, 4.927, 9.591], [9.662, 8.47, 12.14], [2.963, 3.728, 11.991], [4.824, 8.987, 5.165], [7.979, 6.825, 6.731], [5.21, 2.191, 11.819], [4.562, 6.242, 9.588], [9.131, 5.843, 10.077], [10.348, 5.186, 7.966], [2.337, 0.465, 9.511], [8.529, 7.3, 9.668], [9.706, 1.882, 7.687], [1.323, 1.336, 10.379], [2.568, 8.216, 14.239], [7.022, 7.431, 10.205], [5.014, 4.557, 7.481], [6.258, 1.036, 11.355], [10.426, 5.354, 6.351], [1.465, 5.712, 5.899], [1.86, 4.931, 12.053], [2.046, 9.403, 9.159], [2.702, 5.34, 8.177], [1.168, 5.267, 10.598], [10.083, 3.88, 5.794], [10.124, 3.378, 9.894], [9.359, 0.531, 8.521], [7.016, 2.098, 5.671], [4.957, 0.007, 5.772], [5.346, 5.989, 5.223], [6.513, 0.741, 8.141], [1.21, 9.049, 7.805], [5.143, 7.518, 5.832], [9.977, 2.309, 6.14], [9.385, 8.386, 10.532], [8.994, 4.295, 14.216], [2.753, 6.278, 12.504], [9.336, 6.486, 5.855], [7.905, 10.429, 8.16], [3.654, 0.424, 10.426], [2.366, 6.455, 7.05], [0.948, 1.643, 5.805], [5.575, 10.099, 11.833], [6.301, 1.09, 9.729], [7.331, 5.355, 6.92], [0.691, 7.947, 12.34], [8.602, 1.874, 5.331], [4.243, 3.622, 9.776], [1.222, 7.476, 7.595], [6.362, 3.542, 5.271], [3.753, 7.246, 6.696], [2.174, 0.802, 6.485], [3.933, 10.116, 11.79], [5.979, 4.816, 6.201], [10.334, 9.829, 8.08], [5.356, 10.391, 7.37], [4.13, 4.898, 8.798], [1.809, 9.721, 6.457], [3.252, 8.637, 11.677], [4.463, 3.543, 11.395], [3.577, 0.885, 5.665], [9.349, 0.932, 10.075], [5.411, 4.738, 11.966], [8.538, 0.505, 13.429], [8.545, 7.534, 8.05], [7.569, 5.616, 22.129], [9.532, 4.146, 19.606], [2.317, 6.735, 22.426], [4.168, 4.624, 18.258], [7.117, 6.641, 15.122], [9.319, 1.484, 22.427], [5.643, 1.741, 20.15], [7.567, 8.142, 21.937], [9.246, 1.75, 20.297], [4.067, 4.152, 23.526], [4.059, 2.895, 21.943], [5.817, 8.108, 23.889], [2.317, 1.487, 22.427], [7.421, 4.52, 18.328], [5.819, 6.734, 22.421], [4.066, 9.401, 23.524], [2.32, 5.301, 23.956], [7.5, 7.008, 18.372], [2.461, 6.615, 16.513], [0.564, 8.142, 21.94], [7.609, 8.433, 19.794], [2.242, 0.286, 18.414], [3.943, 3.146, 19.731], [5.82, 5.3, 23.949], [0.565, 2.893, 21.945], [7.379, 1.776, 18.212], [5.85, 0.405, 18.606], [5.818, 1.484, 22.426], [9.318, 2.857, 23.897], [2.315, 8.109, 23.895], [5.817, 0.048, 23.952], [2.318, 0.05, 23.953], [4.067, 0.37, 22.134], [7.567, 2.892, 21.942], [7.539, 10.082, 14.357], [9.136, 5.758, 18.465], [7.57, 3.056, 19.748], [0.517, 2.79, 19.847], [4.106, 8.475, 19.872], [4.266, 7.132, 18.385], [5.833, 7.029, 20.362], [0.567, 9.397, 23.524], [7.568, 9.397, 23.522], [9.318, 0.047, 23.954], [2.048, 4.186, 19.521], [2.378, 1.679, 20.258], [5.75, 4.22, 20.186], [9.036, 6.102, 14.887], [9.36, 9.474, 19.674], [7.568, 0.367, 22.135], [2.547, 5.938, 18.487], [5.844, 5.709, 18.832], [9.317, 8.105, 23.892], [0.488, 8.259, 19.784], [4.117, 9.928, 18.333], [7.569, 4.15, 23.522], [2.218, 9.48, 19.958], [9.316, 5.3, 23.951], [2.365, 9.986, 16.242], [0.568, 4.149, 23.528], [0.723, 9.272, 17.879], [5.816, 2.86, 23.894], [5.873, 9.571, 20.153], [0.568, 0.366, 22.134], [0.57, 5.614, 22.135], [2.316, 2.859, 23.899], [9.319, 6.733, 22.422], [4.059, 8.144, 21.94], [9.59, 5.443, 16.622], [4.066, 5.618, 22.134], [0.912, 4.67, 13.301], [0.579, 6.689, 18.467], [3.842, 10.012, 14.907], [5.496, 7.402, 12.868], [4.3, 6.271, 14.833], [6.869, 8.291, 14.035], [2.442, 6.979, 20.252], [3.301, 2.583, 15.968], [5.184, 8.615, 15.183], [8.594, 7.552, 13.007], [0.646, 1.573, 18.245], [4.088, 4.223, 15.378], [1.324, 8.208, 16.172], [7.277, 9.645, 18.064], [9.563, 9.984, 12.662], [10.183, 7.806, 15.262], [9.186, 0.351, 17.668], [10.298, 2.215, 12.264], [4.625, 1.159, 15.633], [9.278, 6.994, 20.295], [7.599, 1.187, 12.247], [10.471, 3.012, 14.058], [3.532, 2.024, 17.962], [1.439, 2.44, 15.338], [5.646, 6.504, 11.159]]}, "structure_after_r2SCAN": {"cell_angstrom": [10.5, 10.5, 29.0], "elements": "O O O O Si O O Si Si Si O O Si O O O O Si Si O O O O O Si Si O Si O O O O O Si Si Si O Si Si Si Si O O O O O O Si O O O O O O O O O O Si Si Si O O Si O O Si O O O Si O O O Hf O O Hf O O O Hf O O Hf O Hf Hf O O O O Hf Hf Hf O O O Hf Hf O O O O O O O Hf Hf Hf Hf O O Hf Hf O O O O Hf O O Hf Hf O Hf O Hf O O O Hf O O O O O O Hf O O O O O Sn O Nd Sn O Sn O O O O Sn O O O Nd O O O O Sn O O Sn", "tags": "01001011111001110110111010011010100000000111001001101010000100000110111021211212122221222112111221122222221111111222111112112112121212122222121111111111111111111111111", "positions_angstrom": [[6.782, 2.084, 7.284], [9.058, 1.478, 14.61], [2.41, 1.189, 8.081], [6.141, 0.869, 5.044], [1.92, 7.929, 12.557], [6.708, 7.78, 6.313], [3.217, 0.459, 13.134], [10.336, 2.025, 10.73], [10.36, 4.966, 9.591], [9.356, 8.505, 12.106], [3.052, 3.911, 11.974], [4.824, 8.987, 5.165], [7.979, 6.825, 6.731], [5.165, 2.213, 11.824], [4.462, 6.237, 9.63], [9.174, 5.956, 10.105], [10.348, 5.186, 7.966], [2.299, 0.495, 9.513], [8.465, 7.347, 9.647], [9.706, 1.882, 7.687], [1.28, 1.404, 10.344], [2.148, 8.372, 14.116], [6.915, 7.36, 10.035], [5.014, 4.557, 7.481], [6.152, 1.021, 11.354], [10.426, 5.354, 6.351], [1.465, 5.712, 5.899], [1.828, 4.982, 11.971], [2.031, 9.427, 9.161], [2.702, 5.34, 8.177], [1.206, 5.3, 10.491], [10.083, 3.88, 5.794], [10.034, 3.444, 10.009], [9.359, 0.531, 8.521], [7.016, 2.098, 5.671], [4.957, 0.007, 5.772], [5.346, 5.989, 5.223], [6.513, 0.741, 8.141], [1.21, 9.049, 7.805], [5.143, 7.518, 5.832], [9.977, 2.309, 6.14], [9.153, 8.555, 10.489], [8.75, 4.311, 13.827], [2.547, 6.409, 12.491], [9.336, 6.486, 5.855], [7.905, 10.429, 8.16], [3.612, 0.499, 10.43], [2.366, 6.455, 7.05], [0.948, 1.643, 5.805], [5.422, 10.109, 11.899], [6.254, 1.044, 9.734], [7.331, 5.355, 6.92], [0.358, 7.868, 12.233], [8.602, 1.874, 5.331], [4.264, 3.604, 9.748], [1.222, 7.476, 7.595], [6.362, 3.542, 5.271], [3.753, 7.246, 6.696], [2.174, 0.802, 6.485], [3.762, 10.209, 11.824], [5.979, 4.816, 6.201], [10.334, 9.829, 8.08], [5.356, 10.391, 7.37], [4.13, 4.898, 8.798], [1.809, 9.721, 6.457], [2.898, 8.837, 11.66], [4.521, 3.606, 11.363], [3.577, 0.885, 5.665], [9.318, 0.948, 10.069], [5.606, 4.726, 11.828], [8.398, 0.524, 13.472], [8.545, 7.534, 8.05], [6.646, 5.65, 21.653], [8.636, 4.176, 19.186], [1.395, 6.769, 21.95], [3.272, 4.501, 17.635], [6.565, 6.718, 14.86], [8.397, 1.517, 21.951], [4.792, 1.78, 19.662], [6.644, 8.176, 21.461], [8.337, 1.787, 19.856], [3.145, 4.185, 23.05], [3.136, 2.928, 21.467], [4.895, 8.141, 23.413], [1.394, 1.52, 21.951], [6.529, 4.529, 17.907], [4.897, 6.767, 21.945], [3.144, 9.434, 23.048], [1.398, 5.335, 23.48], [6.58, 7.022, 17.907], [1.677, 6.605, 16.057], [-0.358, 8.175, 21.464], [6.687, 8.512, 19.275], [1.364, 0.35, 17.967], [3.046, 3.158, 19.363], [4.898, 5.333, 23.473], [-0.357, 2.926, 21.468], [6.568, 1.794, 17.73], [4.935, 0.494, 18.008], [4.896, 1.518, 21.95], [8.396, 2.89, 23.421], [1.392, 8.142, 23.419], [4.895, 0.082, 23.476], [1.396, 0.084, 23.477], [3.144, 0.403, 21.657], [6.644, 2.926, 21.465], [7.392, 10.113, 14.455], [8.228, 5.777, 18.07], [6.682, 3.038, 19.291], [-0.408, 2.794, 19.377], [3.231, 8.482, 19.372], [3.383, 7.066, 17.888], [4.913, 7.067, 19.877], [-0.355, 9.431, 23.048], [6.646, 9.43, 23.046], [8.396, 0.08, 23.478], [1.168, 4.188, 19.047], [1.435, 1.707, 19.814], [4.782, 4.284, 19.734], [8.456, 6.075, 14.574], [8.477, 9.491, 19.08], [6.646, 0.401, 21.659], [1.602, 5.924, 18.027], [4.945, 5.72, 18.364], [8.394, 8.139, 23.416], [-0.407, 8.307, 19.301], [3.216, 9.852, 17.784], [6.647, 4.184, 23.046], [1.328, 9.512, 19.481], [8.394, 5.333, 23.475], [1.572, 10.225, 15.8], [-0.354, 4.182, 23.052], [-0.086, 9.295, 17.351], [4.894, 2.893, 23.418], [4.953, 9.616, 19.611], [-0.354, 0.399, 21.658], [-0.353, 5.648, 21.659], [1.394, 2.892, 23.423], [8.397, 6.767, 21.946], [3.137, 8.178, 21.463], [8.829, 5.315, 16.291], [3.144, 5.652, 21.658], [0.792, 4.632, 13.11], [-0.305, 6.716, 18.018], [3.369, 10.231, 14.942], [5.099, 7.527, 12.732], [3.837, 6.504, 14.717], [6.429, 8.472, 13.912], [1.566, 6.989, 19.76], [3.082, 2.99, 15.938], [4.742, 8.827, 15.016], [8.085, 7.668, 12.757], [-0.301, 1.553, 17.79], [4.011, 4.366, 14.984], [0.712, 8.321, 15.724], [6.363, 9.692, 17.531], [9.429, 9.96, 12.79], [9.599, 7.723, 14.885], [8.288, 0.357, 17.021], [10.223, 2.038, 12.313], [4.268, 1.272, 15.822], [8.373, 7.046, 19.817], [7.492, 1.123, 12.249], [10.284, 3.114, 13.97], [2.801, 1.96, 17.711], [1.214, 2.748, 15.319], [5.603, 6.55, 11.145]]}, "notes_on_the_results": {"known_limit": "Where our DFT code holds a lanthanide's 4f shell in the core, it uses pslibrary's PAW files with an added f projector. That projector was set by agreement with VASP, so a repeat in VASP isn't wholly independent. "}, "run_times": ["melt and quench of 2 cells with the learned potential PET-MAD, 64 runs (167 atoms): 2,183 to 5,127 s each on 4 vCPUs (AMD EPYC, Intel Xeon).", "r²SCAN relaxation in our DFT code, 128 runs (167 atoms): 126 to 1,354 s each on 16 vCPUs (AMD EPYC, Intel Xeon).", "HSE06 single point in our DFT code, 3 runs (167 atoms): 932 to 1,155 s each on 16 vCPUs (Intel Xeon)."]}